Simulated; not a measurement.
{"property": "hyperfine couplings of a paramagnetic defect, as ESR and ENDOR would see them", "host": "bixbyite Y₂O₃", "formula": "Y2O3", "defect": "an interstitial O next to an interstitial O", "symbol": "O_i–O_i", "charge": 1, "spin_S": "1/2", "method": "Every coupling is calculated by DFT, and not measured, in the plane-wave PAW program VASP 6.6.1 (a patched build), with the tensors as in Szász, Hornos, Marsman and Gali (Phys. Rev. B 88, 075202). Each is under its method's name: the screened hybrid HSE06; DD-PBE0, an unscreened hybrid with a share of 1/ε∞ = 0.267 of exact exchange (with ε∞ from r²SCAN in our DFT code); the meta-GGA r²SCAN; or the GGA PBEsol. With less exact exchange a trapped carrier tends to spread further. The cell has 160 sites, on r²SCAN's lattice from our DFT code, with the Γ point alone, a cutoff of 400 eV and the PAW files O and Y_sv. The starting structure and the spin came from an earlier search over sites, shapes and spins, in r²SCAN and HSE06 in our DFT code. HSE06 relaxed it at that spin, aiming at forces under 0.05 eV/Å. Each method was then made self-consistent at that one structure and spin, from HSE06's orbitals. The contact term includes VASP's perturbative term for the core's polarisation at O, which VASP finds with a GGA's potential in every method. It leaves out the frozen core's polarisation at Y. The calculation is scalar-relativistic, with no spin–orbit coupling, and so has no g shift and no orbital term. It has no vibrations either. Nuclear spins, moments and abundances are from EasySpin's table, after Stone (IAEA INDC(NDS)-0658 and 0650).", "lab_check": "For nuclei other than transition-metal guests' own, the method passed its check against 73 measured couplings of 45 centres: HSE06's median error in a coupling's size was 7%, with 65 within 30%. DD-PBE0's was 7%, r²SCAN's 10% and PBEsol's 19%. HSE06's median error in 16 measured quadrupole couplings' sizes was 8%, and 58 of 71 centres had the point group of their source's model. Signs weren't checked, and many of the measured values were read from abstracts or from others' tables. Another 8 measured centres have no finished calculation.", "known_error": "In tests in HSE06 on a few centres, the largest coupling of the atom with the most spin changed by up to 7% in a cell twice as large (5 centres, in SiC, AlN, Si₃N₄ and HfO₂), by up to 3% with a higher cutoff and finer grids (9 centres), and by under 1% when relaxed further (10). In the first two of those tests, weaker couplings changed by up to 11% and 6%. All of those were at the Γ point. For five more centres in smaller cells of InGaZnO₄, In₂O₃ and ZnO, three of them at a mean-value point, the higher cutoff and finer grids changed none by over 4%. In narrower gaps the spin reaches further, and the errors are larger: for Se⁺ in Si, in PBEsol, 512 sites on a mesh changed the nearest Si's coupling by about 20%, and a weaker one by over a factor of two. Each PAW file was tested on a few small radicals or free ions, against all-electron X2C in PySCF in the same functional, with the coupling's operator by our own code. Each isotope below has VASP's error in a for the worst test with s-like spin, and for the worst with pure p or d spin, whose a comes from polarisation alone, where there was such a test. Those errors are percentages of the all-electron HSE06 value, and a positive one lies on the side away from zero. With p or d spin, much of r²SCAN's and PBEsol's difference from HSE06 in a is this error in the core's treatment, so b and the atoms' spins compare the functionals more fairly. The field gradients weren't tested in that way. Quadrupole couplings of B, Zn, Ga, Ge and In may be somewhat off. Searching 61 defects again, with three times the random moves, found a lower state at 7 of their 183 stable charges (4%).", "definitions": "Couplings are for H = S·A·I, with the state's whole spin S, and include the sign of the isotope's magnetic moment. The isotropic part a is the contact term. The axial part b is half of the dipolar principal value of largest size, so an axial tensor has a + 2b along its axis and a − b across it. At g = 2, 28.0 MHz splits a line by 1 mT. Vzz is the electric field gradient's principal value of largest size, and η is |Vxx − Vyy|/|Vzz|. In the methods other than HSE06, b and Vzz are from the principal values whose axes lie nearest to HSE06's. An atom's spin is the net spin, in electrons, of all the space that is nearer to it than to any other atom, so a vacancy's is shared among its neighbours. The parts by angular momentum are those within its PAW sphere, which misses much of a diffuse orbital and can take in some of a neighbour's. Places are in Å from the defect's middle. They and the axes are in the Cartesian frame of the primitive cell below. A small v is a vacancy.", "structure_in_HSE06": {"in_words": "One O lies 0.92 Å from a 4-fold site of O, with 1 O at 1.32 Å and 2 Y at 2.30 to 2.32 Å. One O lies 0.84 Å from a 4-fold site of O, with 1 O at 1.46 Å and 3 Y at 2.22 to 2.37 Å. Those two atoms are 3.72 Å apart. Of the host's other atoms, these have drawn apart: Y–O from 2.28 to 3.16 Å and Y–O from 2.27 to 3.18 Å.", "atoms_as_element_x_y_z_spin": ["O 0.22 0.51 2.04 0.55", "O 0.33 -0.21 -1.60 0.00", "O 0.91 -0.60 1.82 0.37", "O -0.55 -0.29 -0.44 0.00", "Y -1.28 1.25 -2.02 0.00", "Y 1.59 -2.02 -2.00 0.00", "Y -1.47 0.54 3.60 0.00", "Y 1.49 0.89 0.14 -0.01", "O 2.49 1.92 1.89 0.03", "O 2.52 -0.44 -3.36 0.00", "O 2.85 -0.85 -0.50 0.00", "O 0.40 2.02 -3.41 0.00", "O -0.10 2.05 4.45 0.02", "O 0.05 2.50 -0.55 0.00", "O -2.41 -0.82 1.98 0.01", "O -0.01 -0.83 4.77 0.00", "O -2.39 -0.47 -3.00 0.00", "O -2.42 2.07 2.33 0.00", "Y -1.02 -2.08 0.80 0.00"]}, "spin_on_all_atoms_by_element": {"HSE06": {"O": 1.01, "Y": -0.01}, "DD-PBE0": {"O": 1.01, "Y": -0.01}, "r²SCAN": {"O": 1.01, "Y": -0.01}, "PBEsol": {"O": 1.0, "Y": 0.0}}, "isotopes": {"¹⁷O": {"I": "5/2", "γ/2π_MHz/T": -5.774, "Q_barn": -0.0256, "natural_abundance_percent": 0.038, "tests_on_radicals": {"with s-like spin": {"all_electron_a_in_HSE06_MHz": -275, "VASP's_error_percent": {"HSE06": 3, "r²SCAN": 15, "PBEsol": 6}}, "with pure p spin": {"all_electron_a_in_HSE06_MHz": -58.8, "VASP's_error_percent": {"HSE06": 5, "r²SCAN": 69, "PBEsol": 19}}, "VASP's_error_in_b_in_HSE06_percent": 2}}, "⁸⁹Y": {"I": "1/2", "γ/2π_MHz/T": -2.095, "natural_abundance_percent": 100.0, "tests_on_radicals": {"with pure d spin": "none", "with s-like spin": {"all_electron_a_in_HSE06_MHz": -782, "VASP's_error_percent": {"HSE06": 3, "r²SCAN": 4, "PBEsol": 3}}, "VASP's_error_in_b_in_HSE06_percent": 8}}}, "about_the_shells": "No symmetry was imposed on the runs. The approximate point group has those of the crystal's operations that keep the nearby atoms within 0.07 Å (0.2 Å in a flexible network, if its bonds match), and the main spins and their couplings within 15%, in HSE06 or on a mesh if one was run. Spins and tensors are averaged over it, since the supercell and its k-point often have less symmetry than the defect. Where they split like nuclei by more than that, the group found is too low. A shell is the nuclei of one element that lie about as far from the defect's middle and whose principal values match within about 5% of the largest, by symmetry or by chance. Its values are their mean, and its place, neighbours and axis are those of one of them. Only the defect's own atoms, those with the most spin and the most strongly coupled are given, and none that lies nearly as close to the defect's image in the next cell. The values are for one frozen structure, whose spin can be gathered on fewer atoms than ESR finds. A real centre that hops or tunnels between like distortions shows their average, and one on another of the host's sites may differ.", "approximate_point_group": "C1", "shells": [{"nucleus": "¹⁷O", "count": 1, "role": "the defect's own and the one with the most spin in HSE06", "place_Å": "0.22 0.51 2.04", "neighbours": "1 O at 1.32 Å and 2 Y at 2.30 to 2.32 Å", "spin_on_each_atom": {"HSE06": 0.546, "DD-PBE0": 0.551, "r²SCAN": 0.497, "PBEsol": 0.446}, "spin_in_its_sphere_in_HSE06": {"s": 0.009, "p": 0.462}, "isotropic_a_MHz": {"HSE06": -47.8, "DD-PBE0": -49.0, "r²SCAN": -70.5, "PBEsol": -21.1}, "core's_part_of_a_in_HSE06_MHz": 80.2, "axial_b_MHz": {"HSE06": -96.5, "DD-PBE0": -97.5, "r²SCAN": -88.6, "PBEsol": -77.0}, "principal_values_in_HSE06_MHz": [-241, 49.8, 47.6], "axis_of_b_in_HSE06": "0.75 0.38 0.54", "quadrupole_coupling_eQVzz/h_MHz": {"HSE06": 15.1, "DD-PBE0": 15.2, "r²SCAN": 14.4, "PBEsol": 13.0}, "η_in_HSE06": 0.78}, {"nucleus": "¹⁷O", "count": 1, "role": "the defect's own", "place_Å": "-0.55 -0.29 -0.44", "from_the_nearest_atom_with_the_most_spin_Å": 2.72, "neighbours": "1 O at 1.46 Å and 3 Y at 2.23 to 2.43 Å", "spin_on_each_atom": {"HSE06": 0.003, "DD-PBE0": 0.003, "r²SCAN": 0.007, "PBEsol": 0.012}, "spin_in_its_sphere_in_HSE06": {"p": 0.003}, "isotropic_a_MHz": {"HSE06": 2.3, "DD-PBE0": 2.41, "r²SCAN": 1.36, "PBEsol": 1.01}, "core's_part_of_a_in_HSE06_MHz": 0.52, "axial_b_MHz": {"HSE06": -0.78, "DD-PBE0": -0.75, "r²SCAN": -1.37, "PBEsol": -1.98}, "principal_values_in_HSE06_MHz": [3.82, 2.36, 0.74], "quadrupole_coupling_eQVzz/h_MHz": {"HSE06": -18.0, "DD-PBE0": -18.1, "r²SCAN": -17.9, "PBEsol": -17.1}, "η_in_HSE06": 0.07}, {"nucleus": "¹⁷O", "count": 1, "role": "the defect's own", "place_Å": "0.33 -0.21 -1.60", "from_the_nearest_atom_with_the_most_spin_Å": 3.72, "neighbours": "1 O at 1.46 Å and 3 Y at 2.22 to 2.37 Å", "spin_on_each_atom": {"HSE06": 0.0, "DD-PBE0": 0.0, "r²SCAN": 0.002, "PBEsol": 0.005}, "isotropic_a_MHz": {"HSE06": 0.17, "DD-PBE0": 0.17, "r²SCAN": 0.01, "PBEsol": 0.0}, "core's_part_of_a_in_HSE06_MHz": 0.05, "axial_b_MHz": {"HSE06": -0.26, "DD-PBE0": -0.24, "r²SCAN": -0.58, "PBEsol": -0.95}, "principal_values_in_HSE06_MHz": [0.58, -0.35, 0.28], "axis_of_b_in_HSE06": "-0.49 0.61 0.63", "quadrupole_coupling_eQVzz/h_MHz": {"HSE06": -18.9, "DD-PBE0": -19.0, "r²SCAN": -18.8, "PBEsol": -17.8}, "η_in_HSE06": 0.02}, {"nucleus": "¹⁷O", "count": 1, "place_Å": "0.91 -0.60 1.82", "from_the_nearest_atom_with_the_most_spin_Å": 1.32, "neighbours": "1 O at 1.32 Å and 3 Y at 2.33 to 2.64 Å", "spin_on_each_atom": {"HSE06": 0.374, "DD-PBE0": 0.375, "r²SCAN": 0.345, "PBEsol": 0.324}, "spin_in_its_sphere_in_HSE06": {"s": 0.006, "p": 0.305}, "isotropic_a_MHz": {"HSE06": -30.7, "DD-PBE0": -31.7, "r²SCAN": -44.0, "PBEsol": -11.3}, "core's_part_of_a_in_HSE06_MHz": 53.7, "axial_b_MHz": {"HSE06": -66.9, "DD-PBE0": -67.4, "r²SCAN": -61.3, "PBEsol": -54.7}, "principal_values_in_HSE06_MHz": [-165, 38.1, 34.3], "axis_of_b_in_HSE06": "0.76 0.38 0.53", "quadrupole_coupling_eQVzz/h_MHz": {"HSE06": -15.0, "DD-PBE0": -15.0, "r²SCAN": -15.1, "PBEsol": -14.4}, "η_in_HSE06": 0.86}, {"nucleus": "¹⁷O", "count": 1, "place_Å": "2.49 1.92 1.89", "from_the_nearest_atom_with_the_most_spin_Å": 2.68, "neighbours": "4 Y at 2.27 to 2.32 Å", "spin_on_each_atom": {"HSE06": 0.026, "DD-PBE0": 0.024, "r²SCAN": 0.046, "PBEsol": 0.055}, "spin_in_its_sphere_in_HSE06": {"s": 0.001, "p": 0.024}, "isotropic_a_MHz": {"HSE06": -2.95, "DD-PBE0": -2.86, "r²SCAN": -6.12, "PBEsol": -3.0}, "core's_part_of_a_in_HSE06_MHz": 3.87, "axial_b_MHz": {"HSE06": -4.86, "DD-PBE0": -4.59, "r²SCAN": -7.81, "PBEsol": -8.6}, "principal_values_in_HSE06_MHz": [-12.7, 2.07, 1.75], "axis_of_b_in_HSE06": "0.97 0.10 -0.21", "quadrupole_coupling_eQVzz/h_MHz": {"HSE06": -0.79, "DD-PBE0": -0.79, "r²SCAN": -0.94, "PBEsol": -0.91}, "η_in_HSE06": 0.61}, {"nucleus": "¹⁷O", "count": 1, "place_Å": "-0.10 2.05 4.45", "from_the_nearest_atom_with_the_most_spin_Å": 2.88, "neighbours": "4 Y at 2.21 to 2.33 Å", "spin_on_each_atom": {"HSE06": 0.018, "DD-PBE0": 0.017, "r²SCAN": 0.028, "PBEsol": 0.032}, "spin_in_its_sphere_in_HSE06": {"s": 0.001, "p": 0.017}, "isotropic_a_MHz": {"HSE06": -3.51, "DD-PBE0": -3.48, "r²SCAN": -5.22, "PBEsol": -3.0}, "core's_part_of_a_in_HSE06_MHz": 2.79, "axial_b_MHz": {"HSE06": -3.49, "DD-PBE0": -3.33, "r²SCAN": -4.97, "PBEsol": -5.17}, "principal_values_in_HSE06_MHz": [-10.5, -0.03, -0.01], "axis_of_b_in_HSE06": "-0.24 0.47 0.85", "quadrupole_coupling_eQVzz/h_MHz": {"HSE06": -0.93, "DD-PBE0": -0.94, "r²SCAN": -1.05, "PBEsol": -0.96}, "η_in_HSE06": 0.34}, {"nucleus": "¹⁷O", "count": 1, "place_Å": "-2.41 -0.82 1.98", "from_the_nearest_atom_with_the_most_spin_Å": 2.95, "neighbours": "4 Y at 2.22 to 2.35 Å", "spin_on_each_atom": {"HSE06": 0.015, "DD-PBE0": 0.014, "r²SCAN": 0.024, "PBEsol": 0.028}, "spin_in_its_sphere_in_HSE06": {"p": 0.014}, "isotropic_a_MHz": {"HSE06": -2.29, "DD-PBE0": -2.25, "r²SCAN": -3.71, "PBEsol": -1.89}, "core's_part_of_a_in_HSE06_MHz": 2.24, "axial_b_MHz": {"HSE06": -2.86, "DD-PBE0": -2.72, "r²SCAN": -4.15, "PBEsol": -4.48}, "principal_values_in_HSE06_MHz": [-8.0, 0.61, 0.53], "axis_of_b_in_HSE06": "0.86 0.48 -0.18", "quadrupole_coupling_eQVzz/h_MHz": {"HSE06": 0.78, "DD-PBE0": 0.79, "r²SCAN": 0.9, "PBEsol": 0.85}, "η_in_HSE06": 0.29}, {"nucleus": "⁸⁹Y", "count": 1, "place_Å": "-1.47 0.54 3.60", "from_the_nearest_atom_with_the_most_spin_Å": 2.3, "neighbours": "6 O at 2.16 to 2.32 Å", "spin_on_each_atom": {"HSE06": -0.004, "DD-PBE0": -0.004, "r²SCAN": -0.004, "PBEsol": -0.003}, "spin_in_its_sphere_in_HSE06": {"s": -0.001, "p": -0.002, "d": -0.005}, "isotropic_a_MHz": {"HSE06": 2.92, "DD-PBE0": 2.93, "r²SCAN": 3.24, "PBEsol": 2.64}, "axial_b_MHz": {"HSE06": -0.13, "DD-PBE0": -0.13, "r²SCAN": -0.14, "PBEsol": -0.23}, "principal_values_in_HSE06_MHz": [3.16, 2.94, 2.65], "axis_of_b_in_HSE06": "-0.53 0.06 0.85"}], "agreement_between_methods": {"about": "Each is against HSE06. The overlap is 1 − Σ|s − s′|/Σ(|s| + |s′|) over all atoms, and is 1 where their spins are the same. The counts and the mean are over the shells above that have a principal value of 5 MHz or more in HSE06, and the mean is of the changes' sizes, in the principal value whose axis lies nearest to that of HSE06's largest. DD-PBE0 has nearly HSE06's share of exact exchange in this host, so their agreement is little test.", "DD-PBE0": {"overlap_of_the_atoms'_spins": 0.99, "shells_with_the_same_sign_of_a": "5 of 5", "same_strongest_shell": true, "mean_change_in_the_largest_principal_value_percent": 3}, "r²SCAN": {"overlap_of_the_atoms'_spins": 0.92, "shells_with_the_same_sign_of_a": "5 of 5", "same_strongest_shell": true, "mean_change_in_the_largest_principal_value_percent": 34}, "PBEsol": {"overlap_of_the_atoms'_spins": 0.85, "shells_with_the_same_sign_of_a": "5 of 5", "same_strongest_shell": true, "mean_change_in_the_largest_principal_value_percent": 35}}, "host_crystal": {"space_group": "Ia-3", "primitive_cell_Å": ["5.3045 5.3045 5.3045", "5.3045 -5.3045 -5.3045", "-5.3045 5.3045 -5.3045"], "supercell_matrix": [[-1, 1, 0], [0, -1, 1], [1, 2, 1]], "nearest_image_Å": 15}, "run_times": ["a rough start in PBEsol or PBEsol+U, an HSE06 relaxation, and the couplings in HSE06 and then in the three other methods, in VASP (162 atoms): 11,531 s on 32 vCPUs (AMD EPYC)."]}